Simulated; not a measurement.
{"formula": "Rh3SiB", "space_group": "P2_1/m", "property": "electric field gradients and quadrupole couplings", "method": {"name": "r²SCAN", "program": "dft", "known_error": "In our tests on 74 crystals, 83 quadrupole couplings of various elements lay typically 10% from the measured ones, and within 25% four times in five, though small ones can be far off."}, "notes": ["The gradients are for atoms at rest. Vzz is the tensor's principal value of largest size. A coupling is the size of eQVzz/h, for the isotope's tabulated quadrupole moment Q (Stone, IAEA, INDC(NDS)-0833, 2021). A site's number counts its element's sites in the structure's order."], "caution": "Some of these results are doubtful; see the notes after them.", "values": {"sites": {"Rh1": {"Vzz_1e21_V_per_m2": 1.28, "asymmetry": 0.46}, "Rh2": {"Vzz_1e21_V_per_m2": 1.9, "asymmetry": 0.47}, "Rh3": {"Vzz_1e21_V_per_m2": 3.59, "asymmetry": 0.79}, "Si": {"Vzz_1e21_V_per_m2": 2.3, "asymmetry": 0.54}, "B": {"Vzz_1e21_V_per_m2": -1.18, "asymmetry": 0.8, "Vzz_axis": "towards a neighbouring Rh", "isotope": "11B", "quadrupole_coupling_size_MHz": 1.16, "highest_NQR_line_MHz": 0.638}}}, "structure": {"cell": {"a": 5.793, "b": 3.729, "c": 6.013, "beta": 112.29}, "sites": [["Rh", "2e", 0.0539, 0.25, 0.2345], ["Rh", "2e", 0.3147, 0.25, 0.9222], ["Rh", "2e", 0.6529, 0.25, 0.421], ["Si", "2e", 0.6775, 0.25, 0.8235], ["B", "2e", 0.0473, 0.25, 0.582]], "relaxed_in": "r²SCAN", "starting_structure": "a calculated one from the Alexandria database"}, "ground_state": {"method": "r²SCAN", "program": "dft", "energy_above_hull_meV_per_atom": 64, "magnetic_order": "none"}, "notes_on_the_results": {"notes": ["By Löwdin's projections, B's p orbital along the axis of Vzz holds 0.90 electrons, and the two across it 0.78 each on average. These counts move charge from anions to cations, so they compare only between sites with like neighbours, and to about 0.03 electron. In our tests an imbalance of under 0.2 electron followed the gradient poorly.", "At Rh1, Rh2, Rh3 and Si, a coarser mesh of k-points may change the gradient by up to a quarter, or by 0.04 × 10²¹ V/m² where it is small."]}, "run_times": {"this_property": ["r²SCAN single point with electric field gradients, 2 runs (10 atoms): 18 s (1,584 k-points) and 33 s (3,240 k-points) on 16 vCPUs (AMD EPYC).", "r²SCAN single point (10 atoms, 770 k-points): 20 s on 16 vCPUs (AMD EPYC).", "Together these used 19 vCPU-minutes."]}}